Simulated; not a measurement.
{"material": "amorphous SiO₂/largely crystalline HfO₂ with an oxide layer of Zr", "family": "dipole layers between amorphous silica and largely crystalline hafnia", "design": {"dopant": "Zr", "codopant": null, "share": 50}, "added_cations_1e14_per_cm2": {"Zr": 7.26}, "method": "Learned potentials made this structure. NEP89 quenched the two films, and PET-MAD relaxed them, and then, with every mass set to 25 u, melted the middle of the stack at 5000 K, held it at 3200 K for 4.5 ps, cooled it to 1400 K in 9 ps and then to 100 K, and relaxed it. r²SCAN at 500 eV (PAW, Γ point, dipole correction) then relaxed it for up to 12 steps, towards 0.12 eV/Å. Atoms tagged 0 stayed where the potentials put them, and those tagged 2 moved as one body. The undoped stacks' and crystalline oxides' values were calculated beforehand in the DFT code, with the same PAW files. A threshold shift is the vacuum step of a blank, which is the same stack with a layer of HfO₂, less this stack's.", "check_against_measurements": "This method missed its check: for six elements, differences between mean shifts were 0.32 V off, where 0.25 was allowed and predicting no change gives 0.44. That supports a large change's direction, and not its size. The other quantities are unchecked. No measured shift was compared for Zr.", "limits": "There is no silicon channel, gate metal or fixed charge, and the layer was put at the interface by hand. The potentials have no explicit long-range electrostatics. PET-MAD's energies favour large dipoles more than r²SCAN's do, so it probably exaggerates differences between layers. The slab's free faces can set its gap. The melt's height is fixed by an assumed volume for each oxide, which the added thickness mostly repeats.", "note": "This is one small glass. Its step scatters from glass to glass by 0.6 to 1.2 V, depending on the layer, so only the mean of many is a prediction. A state's shares are as the DFT code divides it among the atoms, and another division would give other shares.", "zero_of_the_shifts": "The blank only adds HfO₂ to HfO₂, which should shift nothing, yet its vacuum step lies 0.26 ± 0.05 V from that of the stack with no layer, for an unknown cause. So the zero of these shifts is unsure by about that much, and those from the blank were mostly more negative than the measured ones. This layer's mean shift is negative from the blank and positive from the stack with no layer, so the calculation doesn't show which way it moves a threshold.", "threshold_shift_of_all_cells_V": {"mean": -0.075, "standard_error": 0.065, "cells": 125, "mean_from_the_stack_with_no_layer": 0.199}, "r2SCAN": {"vacuum_step_hafnia_less_silica_eV": -1.69, "slab_gap_eV": 4.319, "highest_filled_state_shares": {"Si": 0.01, "O": 0.95, "Hf": 0.03, "Zr": 0.02}, "lowest_empty_state_shares": {"Si": 0.0, "O": 0.34, "Hf": 0.13, "Zr": 0.53}, "threshold_shift_V": 0.285, "largest_force_left_eV_per_angstrom": 0.096, "dopants": {"Zr": {"effective_coordination_number": 5.12, "oxygen_bond_angstrom": 2.086, "share_of_its_oxygens_on_Si": 0.3, "share_of_its_oxygens_on_Hf": 0.67}}, "Si_O_Si_bridges": 43, "oxygens_on_one_Si": 10, "O_O_bonds": 0}, "structure_from_the_learned_potentials": {"cell_angstrom": [10.5, 10.5, 29.0], "elements": "Si O Si O O Si Si O Si O O O O Si O Si O O O O Si O Si O O Si Si Si O O O O Si O O Si O O O Si O O O Si O Si O O O O O O O Si Si O O O O O O O Si Si Si O Si O O Si O O O Hf O O O Hf Hf O Hf O O O O O O O O O O Hf O O O Hf O O O Hf O O O O O Hf O O O Hf O Hf O Hf Hf O Hf O O O O O Hf Hf O Hf Hf O O O Hf O Hf Hf O O Hf O O O Hf O Hf Hf O O O Zr Zr Zr O Zr Zr O O O Zr O O O O O O Zr O O Zr O", "tags": "000011000110111111111010000111101010110101001101010011001110000000001100122111212212122122211111112122112221221221221211122211112212211221222111111111111111111111111111", "positions_angstrom": [[4.75, 7.036, 8.702], [2.42, 5.132, 5.956], [0.911, 1.338, 6.221], [9.968, 1.146, 5.452], [1.135, 1.327, 11.918], [7.384, 5.68, 9.437], [4.015, 5.354, 6.334], [6.361, 6.863, 8.912], [9.177, 10.267, 5.885], [10.285, 7.844, 10.013], [7.304, 0.198, 14.16], [8.077, 5.046, 8.055], [1.621, 4.553, 12.639], [2.516, 1.068, 12.756], [7.36, 4.822, 12.966], [9.437, 7.257, 11.308], [3.05, 4.694, 10.324], [10.114, 6.003, 12.122], [4.244, 0.894, 9.042], [2.111, 8.753, 9.646], [1.81, 4.833, 9.348], [4.184, 5.686, 7.943], [3.211, 8.33, 10.758], [8.884, 2.545, 8.167], [4.571, 6.675, 5.546], [6.017, 2.934, 6.309], [1.333, 4.062, 6.55], [7.756, 1.588, 13.417], [2.373, 10.076, 13.391], [2.19, 1.15, 16.313], [4.293, 9.492, 10.998], [9.097, 10.41, 7.525], [0.25, 4.56, 11.766], [2.568, 8.235, 5.565], [3.768, 1.326, 11.715], [8.727, 3.839, 7.194], [2.824, 2.156, 13.916], [6.244, 0.842, 10.244], [7.56, 3.459, 6.104], [6.481, 3.946, 11.905], [10.188, 4.301, 6.556], [8.661, 5.287, 15.19], [1.618, 2.688, 5.715], [0.97, 7.788, 8.918], [1.632, 6.341, 8.816], [10.097, 1.644, 11.557], [4.386, 8.223, 7.642], [9.828, 3.223, 11.935], [6.209, 0.022, 7.561], [9.772, 1.064, 10.046], [0.701, 8.116, 7.383], [10.209, 9.089, 5.364], [0.459, 4.492, 10.161], [4.579, 0.532, 10.581], [6.171, 10.5, 5.931], [0.667, 1.459, 7.821], [6.792, 4.429, 10.359], [9.063, 0.952, 12.619], [4.13, 7.115, 10.174], [5.818, 1.536, 5.469], [7.659, 10.104, 5.355], [1.819, 3.884, 8.071], [4.148, 8.184, 6.019], [5.887, 1.155, 8.67], [1.2, 8.951, 6.079], [4.926, 4.071, 5.916], [9.696, 1.158, 8.411], [5.078, 9.391, 5.43], [9.183, 8.383, 12.45], [7.52, 4.379, 14.518], [1.77, 10.483, 6.091], [5.759, 2.565, 7.88], [4.112, 7.811, 19.712], [4.301, 2.516, 23.221], [0.301, 9.52, 21.632], [6.713, 4.247, 19.985], [3.47, 4.281, 16.221], [5.261, 9.534, 19.461], [6.967, 7.766, 22.118], [2.939, 7.652, 16.099], [4.304, 6.015, 23.22], [3.158, 0.767, 23.643], [1.296, 2.621, 18.021], [5.6, 7.765, 23.59], [4.188, 4.275, 19.668], [0.303, 6.018, 21.632], [5.551, 9.519, 21.634], [0.465, 3.913, 15.638], [0.348, 4.266, 23.587], [8.077, 2.516, 21.829], [8.079, 6.017, 21.827], [2.742, 4.284, 18.211], [6.644, 7.862, 19.692], [6.632, 5.841, 18.024], [4.164, 0.769, 19.8], [5.278, 6.094, 19.536], [3.842, 2.432, 17.958], [9.398, 0.794, 19.798], [8.407, 4.267, 23.64], [0.035, 6.056, 19.459], [5.548, 2.518, 21.634], [3.159, 7.767, 23.642], [3.881, 6.302, 14.066], [1.41, 7.666, 19.898], [0.298, 2.515, 21.63], [9.553, 2.515, 23.217], [3.157, 4.267, 23.645], [5.19, 0.978, 15.772], [5.599, 4.265, 23.59], [9.555, 9.516, 23.221], [6.696, 0.742, 19.979], [9.552, 6.015, 23.217], [0.351, 0.768, 23.589], [0.287, 2.03, 16.173], [1.716, 4.267, 22.116], [2.829, 9.517, 21.83], [2.633, 0.699, 18.341], [5.551, 6.016, 21.633], [5.877, 7.67, 16.506], [9.353, 7.647, 19.654], [1.274, 5.944, 17.778], [8.409, 0.768, 23.645], [4.303, 9.517, 23.219], [6.966, 0.767, 22.119], [4.794, 8.968, 14.296], [10.396, 9.382, 19.527], [6.098, 9.696, 15.544], [6.726, 2.521, 18.061], [2.826, 2.517, 21.832], [2.83, 6.016, 21.83], [5.27, 2.495, 19.528], [5.599, 0.768, 23.592], [1.716, 0.766, 22.115], [2.684, 7.878, 18.139], [1.303, 9.507, 18.09], [8.078, 9.517, 21.836], [1.718, 7.766, 22.116], [1.437, 4.3, 19.951], [8.409, 7.764, 23.644], [0.35, 7.768, 23.588], [6.965, 4.266, 22.116], [9.381, 4.249, 19.538], [7.955, 0.761, 18.374], [0.042, 2.513, 19.57], [6.822, 2.381, 12.322], [9.282, 2.265, 17.638], [3.895, 6.075, 17.956], [4.684, 6.04, 15.893], [7.658, 7.815, 17.718], [10.4, 5.85, 15.918], [9.17, 6.09, 17.611], [9.398, 9.212, 14.353], [7.829, 4.253, 18.252], [8.958, 9.511, 18.043], [0.128, 7.66, 14.983], [4.939, 4.229, 12.261], [3.759, 2.276, 15.655], [1.431, 0.854, 19.981], [6.139, 4.631, 15.363], [10.106, 0.436, 15.183], [8.225, 6.547, 10.5], [2.696, 7.565, 12.112], [8.018, 8.676, 15.696], [3.003, 8.304, 14.159], [3.831, 9.58, 17.949], [6.5, 9.857, 17.747], [3.355, 5.376, 12.166], [8.02, 2.779, 14.553]]}, "structure_after_r2SCAN": {"cell_angstrom": [10.5, 10.5, 29.0], "elements": "Si O Si O O Si Si O Si O O O O Si O Si O O O O Si O Si O O Si Si Si O O O O Si O O Si O O O Si O O O Si O Si O O O O O O O Si Si O O O O O O O Si Si Si O Si O O Si O O O Hf O O O Hf Hf O Hf O O O O O O O O O O Hf O O O Hf O O O Hf O O O O O Hf O O O Hf O Hf O Hf Hf O Hf O O O O O Hf Hf O Hf Hf O O O Hf O Hf Hf O O Hf O O O Hf O Hf Hf O O O Zr Zr Zr O Zr Zr O O O Zr O O O O O O Zr O O Zr O", "tags": "000011000110111111111010000111101010110101001101010011001110000000001100122111212212122122211111112122112221221221221211122211112212211221222111111111111111111111111111", "positions_angstrom": [[4.75, 7.036, 8.702], [2.42, 5.132, 5.956], [0.911, 1.338, 6.221], [9.968, 1.146, 5.452], [1.202, 1.514, 11.748], [7.397, 5.699, 9.412], [4.015, 5.354, 6.334], [6.361, 6.863, 8.912], [9.177, 10.267, 5.885], [10.302, 7.839, 10.004], [7.303, 0.143, 13.854], [8.077, 5.046, 8.055], [1.641, 4.715, 12.574], [2.541, 1.241, 12.641], [7.357, 4.794, 13.052], [9.413, 7.296, 11.27], [3.081, 4.657, 10.275], [10.044, 6.057, 12.138], [4.244, 0.904, 9.025], [2.105, 8.813, 9.552], [1.826, 4.848, 9.33], [4.184, 5.686, 7.943], [3.171, 8.375, 10.671], [8.884, 2.545, 8.167], [4.571, 6.675, 5.546], [6.017, 2.934, 6.309], [1.333, 4.062, 6.55], [7.753, 1.572, 13.235], [2.28, 10.273, 13.284], [2.273, 1.457, 15.967], [4.27, 9.499, 10.958], [9.097, 10.41, 7.525], [0.248, 4.653, 11.75], [2.568, 8.235, 5.565], [3.857, 1.371, 11.677], [8.727, 3.839, 7.194], [2.841, 2.422, 13.699], [6.26, 0.797, 10.225], [7.56, 3.459, 6.104], [6.506, 3.998, 11.881], [10.188, 4.301, 6.556], [8.252, 4.957, 15.616], [1.618, 2.688, 5.715], [0.97, 7.788, 8.918], [1.69, 6.369, 8.823], [10.139, 1.747, 11.48], [4.386, 8.223, 7.642], [9.838, 3.305, 11.914], [6.209, 0.022, 7.561], [9.768, 1.087, 10.03], [0.701, 8.116, 7.383], [10.209, 9.089, 5.364], [0.456, 4.589, 10.146], [4.603, 0.528, 10.549], [6.171, 10.5, 5.931], [0.667, 1.459, 7.821], [6.828, 4.472, 10.355], [9.133, 1.009, 12.532], [4.106, 7.124, 10.172], [5.818, 1.536, 5.469], [7.659, 10.104, 5.355], [1.819, 3.884, 8.071], [4.148, 8.184, 6.019], [5.887, 1.155, 8.67], [1.2, 8.951, 6.079], [4.926, 4.071, 5.916], [9.696, 1.158, 8.411], [5.078, 9.391, 5.43], [9.119, 8.48, 12.316], [7.293, 4.172, 14.559], [1.77, 10.483, 6.091], [5.759, 2.565, 7.88], [4.112, 8.107, 19.35], [4.28, 2.779, 22.823], [0.28, 9.783, 21.234], [6.672, 4.532, 19.588], [3.267, 4.594, 15.905], [5.255, 9.812, 19.089], [6.946, 8.029, 21.72], [2.884, 7.778, 15.795], [4.282, 6.278, 22.822], [3.137, 1.03, 23.244], [1.302, 2.884, 17.646], [5.579, 8.028, 23.192], [4.146, 4.504, 19.339], [0.282, 6.281, 21.234], [5.53, 9.782, 21.236], [0.296, 4.096, 15.169], [0.327, 4.529, 23.189], [8.056, 2.779, 21.431], [8.058, 6.279, 21.429], [2.677, 4.512, 17.889], [6.626, 8.082, 19.342], [6.466, 6.028, 17.566], [4.168, 1.046, 19.396], [5.231, 6.31, 19.172], [3.898, 2.73, 17.564], [9.369, 1.037, 19.448], [8.386, 4.529, 23.242], [-0.041, 6.319, 19.108], [5.527, 2.78, 21.236], [3.138, 8.03, 23.244], [4.024, 6.514, 13.811], [1.406, 7.888, 19.469], [0.277, 2.778, 21.232], [9.532, 2.778, 22.819], [3.136, 4.53, 23.247], [5.228, 1.181, 15.428], [5.578, 4.528, 23.192], [9.534, 9.778, 22.822], [6.694, 1.002, 19.59], [9.531, 6.278, 22.819], [0.33, 1.03, 23.191], [0.357, 2.223, 15.794], [1.695, 4.529, 21.718], [2.808, 9.78, 21.432], [2.652, 0.976, 17.939], [5.53, 6.279, 21.235], [5.725, 7.91, 16.21], [9.356, 7.948, 19.413], [1.109, 6.036, 17.359], [8.388, 1.031, 23.247], [4.282, 9.78, 22.821], [6.945, 1.029, 21.721], [4.732, 9.192, 13.954], [10.391, 9.66, 19.146], [6.009, 9.84, 15.263], [6.768, 2.766, 17.674], [2.805, 2.78, 21.434], [2.809, 6.278, 21.432], [5.302, 2.778, 19.134], [5.578, 1.031, 23.194], [1.694, 1.029, 21.717], [2.696, 8.189, 17.804], [1.317, 9.791, 17.715], [8.057, 9.78, 21.438], [1.697, 8.029, 21.718], [1.382, 4.563, 19.589], [8.388, 8.026, 23.246], [0.329, 8.031, 23.19], [6.944, 4.529, 21.718], [9.349, 4.492, 19.072], [7.976, 1.004, 17.987], [0.011, 2.76, 19.169], [6.863, 2.416, 12.164], [9.356, 2.418, 17.265], [3.764, 6.322, 17.696], [4.608, 6.22, 15.685], [7.618, 8.058, 17.426], [10.282, 5.957, 15.706], [9.086, 6.476, 17.363], [9.333, 9.362, 14.165], [7.81, 4.527, 17.751], [8.956, 9.732, 17.687], [-0.03, 7.707, 14.772], [4.962, 4.272, 12.217], [3.958, 2.656, 15.332], [1.416, 1.124, 19.579], [5.764, 4.301, 15.154], [10.107, 0.542, 15.004], [8.227, 6.578, 10.458], [2.546, 7.644, 11.981], [7.93, 8.764, 15.45], [2.975, 8.478, 13.904], [3.848, 9.848, 17.536], [6.502, 10.088, 17.409], [3.396, 5.449, 12.058], [7.902, 2.638, 14.48]]}, "run_times": ["melt and quench of 2 cells with the learned potential PET-MAD, 64 runs (168 atoms): 2,068 to 5,684 s each on 4 vCPUs (AMD EPYC, Intel Xeon).", "r²SCAN relaxation, 127 runs (168 atoms): 86 to 1,013 s each on 16 vCPUs (AMD EPYC, Intel Xeon).", "HSE06 single point, 4 runs (168 atoms): 453 to 601 s each on 16 vCPUs (AMD EPYC)."]}